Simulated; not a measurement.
{"formula": "Mg2NiWO6", "space_group": "R3", "property": "orbital make-up of the electronic states", "method": {"name": "r²SCAN+U (U = 2.4 eV on Ni and 3 eV on W), with Löwdin's projections of the states", "program": "our DFT code", "known_error": "In our tests on eleven compounds of Cr to Ni, VASP's U, which acts on other orbitals than our DFT code's, gave the d states 1 to 9 points more of the valence edge, in one made the lowest empty state another band's, and moved the d states' centre up by up to 0.4 eV and the anion's p down by up to 0.6 in the five where those were compared, while another choice of orbitals often changes a share by 10 to 60% of itself."}, "notes": ["Our DFT code projects the states on free atoms' orbitals, made orthogonal by Löwdin's method, and our own script averages over energy, so counts and shares are approximate.", "A shell's centre is the mean energy of the middle 80% of its filled states, over all its element's atoms, and its marks are the means around their 10% and 90% points. Its count includes its share of the bonds, so a formally empty shell has one too.", "What a shell has below the lowest energy that is counted, as in the 2s bands of N, O and F, is left out, so its count can be short.", "Energies are from the valence-band top, and states are counted down to −12 eV. A shell may have gaps between its marks, so its centre is a mean and needn't be a level. Weight in a distant band can pull a mark far out, and the centre too.", "The U lowers the filled states of the shell that it acts on and raises the empty ones, so these figures depend on its size.", "The shares of the highest filled and the lowest empty state are means over any states that are degenerate with them. Those within 0.3 eV can differ, since a flatter band nearby can outweigh that state.", "The rest of the states lies in shells that aren't named, such as most elements' outer s, or in no orbital, as between the atoms. Most metals' empty p shells aren't projected on, so their neighbours' counts and shares take in part of that weight.", "These states are calculated without spin–orbit coupling, which would split W 5d.", "The remaining notes are on the crystal's structure and ground state.", "In our tests on oxides of divalent Mn or Ni, the gap in r²SCAN with a U was mostly too narrow, by up to 1.8 eV.", "With spin–orbit coupling a gap in r²SCAN+U is usually too narrow, so it needn't be nearer the real one than the gap without.", "r²SCAN+U can choose the wrong magnetic order, or give one to a crystal that really has none."], "values": {"filled_shells": {"Ni 3d": {"electrons_per_atom": 8.2, "centre_eV": -2.37, "lower_mark_eV": -5.0, "upper_mark_eV": -0.5}, "W 5d": {"electrons_per_atom": 3.0, "centre_eV": -4.65, "lower_mark_eV": -5.7, "upper_mark_eV": -2.4}, "O 2p": {"electrons_per_atom": 5.1, "centre_eV": -2.66, "lower_mark_eV": -5.3, "upper_mark_eV": -0.6}}, "shares_within_0.3_eV_of_the_valence_band_top_percent": {"O 2p": 76, "Ni 3d": 20, "W 5d": 1, "the rest": 3}, "shares_within_0.3_eV_of_the_conduction_band_bottom_percent": {"W 5d": 54, "O 2p": 20, "Ni 3d": 19, "the rest": 7}, "shares_of_the_highest_filled_state_percent": {"O 2p": 76, "Ni 3d": 21, "W 5d": 1, "the rest": 2}, "shares_of_the_lowest_empty_state_percent": {"W 5d": 55, "Ni 3d": 20, "O 2p": 17, "the rest": 8}}, "structure": {"cell": {"a": 5.115, "c": 13.802}, "sites": [["Mg", "3a", 0, 0, 0], ["Mg", "3a", 0, 0, 0.5016], ["Ni", "3a", 0, 0, 0.2099], ["W", "3a", 0, 0, 0.7054], ["O", "9b", 0.0322, 0.3341, 0.7731], ["O", "9b", 0.0453, 0.6769, 0.2793]], "relaxed_in": "r²SCAN+U (U = 2.4 eV on Ni and 3 eV on W)", "starting_structure": "a calculated one from the Alexandria database"}, "ground_state": {"method": "r²SCAN+U", "program": "our DFT code", "energy_above_hull_meV_per_atom": 51, "magnetic_order": "antiferromagnetic"}, "run_times": {"this_property": ["Our DFT code, r²SCAN+U single point with density of states (20 atoms, 6×6×6 k-mesh, 13×13×13 k-mesh for the density of states, spin-polarised): 1.8 min on 16 vCPUs (AMD EPYC)."]}}